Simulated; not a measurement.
{"formula": "Dy3Ni13B2", "space_group": "P6/mmm", "property": "orbital make-up of the electronic states", "method": {"name": "r²SCAN, with Löwdin's projections of the states", "program": "our DFT code", "known_error": "In our tests on 61 crystals, our DFT code and VASP agreed within 0.05 eV on a centre and 1 point on a share nine times in ten, but another choice of orbitals often changes a share by 10 to 60% of itself, and typically moves a centre by 0.1 eV, or by 0.3 for an early metal's d and 0.7 for a metal's p."}, "notes": ["Our DFT code projects the states on free atoms' orbitals, made orthogonal by Löwdin's method, and our own script averages over energy, so counts and shares are approximate.", "A shell's centre is the mean energy of the middle 80% of its filled states, over all its element's atoms, and its marks are the means around their 10% and 90% points. Its count includes its share of the bonds, so a formally empty shell has one too.", "Energies are from the Fermi level, and states are counted down to −12 eV, or −17 for Dy 5d and B 2p. A shell may have gaps between its marks, so its centre is a mean and needn't be a level. Weight in a distant band can pull a mark far out, and the centre too.", "Densities of states are of both spins, and are converged to about 5%, except beside narrow peaks and in dips. Those at the Fermi level are averaged over about 0.1 eV, so beside a steep edge they take in its tail.", "The rest of the states lies in shells that aren't named, such as most elements' outer s, or in no orbital, as between the atoms. Most metals' empty p shells aren't projected on, so their neighbours' counts and shares take in part of that weight.", "The d shell of Dy is wide enough to take in part of the neighbours' states, so its weight in the filled states and at the Fermi level can be too high.", "The remaining notes are on the crystal's structure and ground state.", "Dy is calculated as trivalent, with its 4f electrons held in the core, so their moment and levels are left out. Its PAW file is pslibrary's, regenerated with an added f projector that was set by agreement with VASP."], "caution": "The crystal's structure or ground state is in some doubt; see the notes after the results.", "values": {"filled_shells": {"Dy 5d": {"electrons_per_atom": 2.3, "centre_eV": -2.97, "lower_mark_eV": -6.0, "upper_mark_eV": -0.9}, "Ni 3d": {"electrons_per_atom": 8.8, "centre_eV": -2.09, "lower_mark_eV": -3.8, "upper_mark_eV": -0.6}, "B 2p": {"electrons_per_atom": 2.7, "centre_eV": -4.5, "lower_mark_eV": -6.8, "upper_mark_eV": -1.4}}, "states_at_the_fermi_level_per_eV_per_atom": 0.51, "mean_states_per_eV_per_atom_in_ranges_from_the_fermi_level": {"−1.5 to 0 eV": 1.61, "−0.3 to 0 eV": 0.62, "0 to 0.3 eV": 0.54, "0 to 1.5 eV": 0.51}, "shares_at_the_fermi_level_percent": {"Ni 3d": 73, "Dy 5d": 9, "B 2p": 4, "the rest": 15}, "states_at_the_fermi_level_per_eV_per_atom_of_its_element": {"Dy 5d": 0.27, "Ni 3d": 0.52, "B 2p": 0.18}}, "structure": {"cell": {"a": 4.895, "c": 10.793}, "sites": [["Dy", "1a", 0, 0, 0], ["Dy", "2e", 0, 0, 0.3274], ["Ni", "3g", 0.5, 0, 0.5], ["Ni", "4h", "1/3", "2/3", 0.3198], ["Ni", "6i", 0.5, 0, 0.134], ["B", "2c", "1/3", "2/3", 0]], "relaxed_in": "r²SCAN", "starting_structure": "a calculated one from the Materials Project"}, "ground_state": {"method": "r²SCAN", "program": "our DFT code", "energy_above_hull_meV_per_atom": 3, "magnetic_order_without_4f_moments": "antiferromagnetic", "kind_of_order_is_decided_in_this_method": false}, "notes_on_the_results": {"notes": ["Within 1.5 eV of the Fermi level the density of states, per eV and atom and averaged over about 0.1 eV, is highest (2.29) at −1.35 eV. Within 1.5 eV of the Fermi level it is lowest (0.35) at +1.00 eV.", "The remaining notes are on the crystal's structure and ground state.", "The magnetic order is undecided, since the lowest states are too close to rank with confidence. DFT often gives a metal weak moments, outside its 4f shells, that the real one lacks, so this one's may not be real. In the real crystal, ordered 4f spins can induce such weak moments, and set their order."]}, "run_times": {"this_property": ["Our DFT code, r²SCAN single point with density of states (36 atoms, 243 k-points, 768-point k-mesh for the density of states, spin-polarised): 2.3 min on 16 vCPUs (AMD EPYC)."]}}